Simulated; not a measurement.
{"material": "amorphous Si₈₁La₁₉ oxynitride with 16% N", "family": "silicate glasses and oxynitrides", "design": {"base": "Si", "second": "La", "second_percent": 19, "third": null, "third_percent": 0, "fourth": null, "fourth_percent": 0, "nitrogen": 16}, "nominal_atomic_percent": {"La": 6.87, "N": 10.21, "O": 53.61, "Si": 29.31}, "method": "One cell of this glass, which learned potentials quenched from the melt and DFT then relaxed. One cell's values scatter about the glass's. Springs kept the hot anions from pairing. So fast a quench leaves more disorder than a real glass has, and the composition may really crystallise or unmix. VASP then calculated the cells in r²SCAN+rVV10 at one k-point, without spin. A cell counts as relaxed if no force is over 0.15 eV/Å. A learned potential proposes how the ions follow a strain or a field, and directions in which it slides are pinned. That can leave one cell's modulus a fifth too high. The moduli are Voigt's averages, an upper bound. Neighbours are counted within 1.32 times the cation's usual distance to its three nearest anions, and their means are over the cations. The mean bond length averages each kind of bond's median. The formation energy is from the elements' crystals and molecules, whose runs had their own cutoff and k-meshes, with no correction. The electrons' responses are plain r²SCAN's. The spectrum is of independent electrons on a finer mesh, with the empty bands raised by HSE06's shift. Tauc's line is fitted where α is 30,000 to 200,000 per cm, and no gap is given where it ends well below the cells' lowest transitions. The index is at 633 nm, from ε∞ in a finite field, with that spectrum's dispersion.", "check_against_measurements": {"summary": "Against measurements on dense films and bulk glasses of oxides and oxynitrides, this method's mean error, and its root-mean-square error in a change, were: density 1% low and 5% (45 cases); Young's modulus 18% low and 21% (29 cases); index 1% high and 3% (34 cases); dielectric constant κ 3% low and 37% (76 cases); Tauc gap 13% low and 23% (31 cases, and 1 with no value). Over amorphous materials of all sorts, they were 1% high and 2% for 50 bond lengths, and 1% high and 13% for 53 coordination numbers. No formation energy or thermal conductivity was compared.", "properties": {"density": {"bar": "met", "least_change_taken_as_resolved": "12%"}, "Young's modulus": {"bar": "missed, with an error in a change of 21% (23% among films), against a bar of 11% and 64% for predicting no change", "least_change_taken_as_resolved": "26%"}, "refractive index": {"bar": "missed, with an error in a change of 4.1% among films, against a bar of 3.5% and 19% for predicting no change", "least_change_taken_as_resolved": "7%"}, "dielectric constant κ": {"bar": "missed, with an error in a change of 37% (45% among films), against a bar of 15% and 90% for predicting no change", "least_change_taken_as_resolved": "57%"}, "Tauc gap": {"bar": "missed, with an error in a change of 23%, against a bar of 9% and 39% for predicting no change", "least_change_taken_as_resolved": "26%"}, "mean bond length": {"bar": "missed, with an error in a change of 2.7% among films, against a bar of 2% and 22% for predicting no change", "least_change_taken_as_resolved": "4%"}, "mean coordination number": {"bar": "missed, with an error in a change of 13% (15% among films), against a bar of 10% and 69% for predicting no change", "least_change_taken_as_resolved": "17%"}}}, "atoms_in_the_cell": {"La": 7, "N": 11, "O": 54, "Si": 30}, "density_g_per_cm3": 3.276, "youngs_modulus_gpa": 71.922, "mean_coordination": 4.351, "mean_bond_length_angstrom": 1.869, "formation_energy_ev_per_atom": -2.757, "static_dielectric_constant": 8.224, "refractive_index": 1.689, "tauc_gap_ev": 5.07, "bulk_modulus_gpa": 51.516, "shear_modulus_gpa": 28.376, "electronic_dielectric_constant": 2.806, "hse06_gap_between_levels_at_gamma_ev": 4.258, "failures": [], "structure_from_the_learned_potential": {"cubic_cell_side_angstrom": 11.296, "positions_angstrom": {"La": [[6.171, 1.631, 9.171], [3.431, 9.422, 4.892], [4.047, 8.051, 1.182], [6.895, 7.445, 4.457], [7.037, 6.803, 9.273], [1.813, 3.572, 9.551], [8.695, 9.936, 10.072]], "N": [[2.111, 9.004, 11.215], [1.866, 0.794, 4.401], [0.008, 8.146, 0.997], [3.226, 3.631, 0.226], [4.727, 0.283, 4.394], [2.446, 6.368, 0.3], [7.789, 11.161, 4.636], [3.179, 2.903, 4.336], [8.678, 11.224, 7.571], [2.861, 5.055, 2.694], [2.991, 7.786, 3.452]], "O": [[10.27, 8.392, 3.537], [5.132, 4.825, 4.33], [10.094, 0.71, 9.615], [0.442, 5.806, 7.609], [8.52, 3.418, 10.841], [4.88, 6.354, 6.345], [4.083, 2.463, 8.861], [9.67, 4.197, 6.392], [4.662, 8.795, 7.157], [1.31, 1.421, 10.016], [7.412, 3.896, 1.893], [9.568, 9.458, 5.77], [0.522, 6.366, 2.98], [6.489, 0.112, 2.276], [7.039, 9.362, 6.42], [4.947, 1.331, 0.375], [5.901, 3.574, 11.101], [1.248, 10.434, 2.27], [0.205, 7.673, 5.945], [7.999, 8.15, 0.027], [7.092, 0.137, 10.922], [7.429, 5.753, 0.156], [8.605, 2.456, 8.472], [8.582, 1.798, 2.853], [9.261, 6.642, 1.941], [10.225, 4.651, 9.265], [1.859, 5.834, 5.141], [10.844, 1.976, 7.39], [0.798, 4.346, 0.725], [8.335, 4.082, 4.208], [2.562, 7.36, 7.134], [8.906, 6.526, 5.106], [5.583, 11.221, 7.844], [0.775, 9.787, 4.787], [11.157, 10.719, 0.091], [10.479, 0.171, 3.6], [4.676, 6.804, 8.944], [9.373, 7.12, 8.641], [5.774, 9.341, 3.903], [5.068, 3.572, 6.726], [3.499, 1.44, 6.505], [6.673, 7.203, 2.203], [6.756, 9.11, 8.945], [7.491, 4.654, 8.825], [0.395, 6.873, 9.911], [5.075, 9.947, 0.6], [10.026, 3.88, 2.215], [7.062, 5.155, 6.107], [0.958, 2.572, 2.626], [2.474, 3.826, 7.385], [0.472, 3.147, 5.138], [9.474, 1.824, 5.291], [4.894, 3.217, 2.277], [10.803, 1.999, 0.536]], "Si": [[0.875, 9.649, 0.86], [10.796, 8.759, 5.02], [8.594, 5.023, 5.486], [9.597, 1.184, 8.126], [9.064, 0.855, 4.059], [6.175, 10.942, 3.813], [4.135, 7.251, 7.542], [8.618, 3.404, 2.805], [1.27, 7.483, 11.174], [7.882, 7.02, 1.165], [10.682, 6.223, 8.824], [0.743, 11.018, 3.697], [2.084, 6.369, 3.567], [11.286, 3.192, 1.503], [4.024, 4.017, 3.388], [10.692, 7.351, 2.344], [4.626, 2.918, 0.695], [5.978, 9.707, 7.67], [3.705, 2.829, 7.328], [3.538, 1.296, 4.878], [7.311, 4.139, 0.333], [8.789, 3.874, 9.281], [8.299, 10.409, 6.15], [5.473, 4.882, 5.919], [0.01, 0.915, 10.729], [1.276, 6.576, 6.455], [2.396, 4.87, 1.02], [5.89, 11.29, 0.76], [1.538, 2.475, 4.117], [10.489, 2.824, 6.043]]}}, "structure_relaxed_by_dft": {"cubic_cell_side_angstrom": 11.282, "positions_angstrom": {"La": [[6.135, 1.726, 9.162], [3.519, 9.28, 4.892], [4.057, 7.991, 1.169], [7.658, 7.944, 4.11], [7.078, 6.746, 9.079], [1.833, 3.62, 9.527], [8.649, 9.984, 10.061]], "N": [[2.102, 8.972, 11.206], [1.812, 0.814, 4.447], [0.011, 8.135, 1.023], [3.195, 3.613, 0.243], [4.675, 0.254, 4.431], [2.407, 6.33, 0.261], [7.785, 11.071, 4.608], [3.154, 2.894, 4.322], [8.775, 11.151, 7.567], [2.844, 5.052, 2.686], [2.894, 7.807, 3.369]], "O": [[10.232, 8.357, 3.554], [5.111, 4.837, 4.308], [10.139, 0.688, 9.611], [0.459, 5.729, 7.604], [8.508, 3.374, 10.858], [4.784, 6.396, 6.348], [4.079, 2.577, 8.843], [9.587, 4.145, 6.422], [4.627, 8.818, 7.243], [1.322, 1.475, 10.057], [7.395, 3.946, 1.9], [9.477, 9.324, 5.716], [0.479, 6.31, 3.001], [6.443, 0.108, 2.29], [7.013, 9.365, 6.44], [4.863, 1.295, 0.406], [5.875, 3.517, 11.115], [1.277, 10.401, 2.308], [0.217, 7.632, 5.978], [8.132, 8.075, 11.159], [7.055, 0.182, 10.926], [7.386, 5.726, 0.082], [8.629, 2.39, 8.484], [8.533, 1.782, 2.848], [9.194, 6.67, 1.963], [10.212, 4.602, 9.276], [1.898, 5.848, 5.136], [10.87, 1.968, 7.369], [0.758, 4.343, 0.739], [8.213, 3.999, 4.273], [2.531, 7.351, 7.203], [9.041, 6.426, 5.044], [5.652, 11.255, 7.852], [0.756, 9.768, 4.822], [11.173, 10.725, 0.146], [10.452, 0.129, 3.567], [4.693, 6.771, 8.967], [9.352, 7.005, 8.471], [5.756, 9.305, 3.903], [5.094, 3.66, 6.691], [3.511, 1.515, 6.526], [6.692, 7.344, 2.063], [6.747, 9.095, 8.962], [7.439, 4.527, 8.843], [0.321, 6.876, 9.9], [5.079, 9.9, 0.605], [9.987, 3.876, 2.291], [7.054, 5.294, 6.148], [0.939, 2.55, 2.619], [2.49, 3.929, 7.356], [0.429, 3.189, 5.108], [9.465, 1.772, 5.285], [4.873, 3.2, 2.291], [10.734, 2.004, 0.557]], "Si": [[0.898, 9.632, 0.889], [10.814, 8.714, 5.051], [8.538, 4.999, 5.496], [9.652, 1.155, 8.121], [9.046, 0.828, 4.034], [6.108, 10.923, 3.825], [4.117, 7.256, 7.584], [8.555, 3.397, 2.843], [1.25, 7.468, 11.144], [7.872, 7.002, 1.036], [10.666, 6.162, 8.785], [0.746, 10.998, 3.721], [2.063, 6.358, 3.548], [11.23, 3.194, 1.527], [4.01, 4.018, 3.399], [10.68, 7.313, 2.335], [4.582, 2.885, 0.721], [5.959, 9.714, 7.698], [3.73, 2.935, 7.291], [3.497, 1.293, 4.908], [7.284, 4.114, 0.329], [8.782, 3.809, 9.29], [8.288, 10.384, 6.173], [5.473, 4.998, 5.876], [0.027, 0.931, 10.758], [1.302, 6.53, 6.473], [2.367, 4.853, 1.021], [5.846, 11.275, 0.765], [1.513, 2.488, 4.115], [10.453, 2.816, 6.029]]}}, "run_times": ["melt and quench on the learned potential PET-MAD-S 1.6 (with VASP's single points, to correct its pressure), 6 runs (97 to 102 atoms): 3,590 to 5,807 s each on 4 vCPUs (Intel Xeon).", "r²SCAN+rVV10 relaxation in VASP, 6 runs (97 to 102 atoms): 277 to 2,069 s each on 16 vCPUs (AMD EPYC, Intel Xeon).", "r²SCAN response to a field in VASP, 4 runs (97 to 102 atoms): 1,862 to 2,628 s each on 16 vCPUs (AMD EPYC, Intel Xeon).", "r²SCAN+rVV10 force constants in VASP, 4 runs (97 to 102 atoms): 566 to 1,679 s each on 16 vCPUs (AMD EPYC, Intel Xeon).", "r²SCAN+rVV10 elastic constants in VASP, 6 runs (97 to 102 atoms): 748 to 1,309 s each on 16 vCPUs (AMD EPYC, Intel Xeon).", "HSE06 levels in VASP, 4 runs (97 to 102 atoms): 173 to 858 s each on 16 vCPUs (AMD EPYC).", "r²SCAN optical spectrum in VASP, 4 runs (97 to 102 atoms): 578 to 1,614 s each on 16 vCPUs (AMD EPYC, Intel Xeon).", "r²SCAN response to a field in VASP (again, by damped steps, as the Born charges had missed their sum rule), 2 runs (97 to 100 atoms): 2,984 to 4,920 s each on 16 vCPUs (AMD EPYC)."]}